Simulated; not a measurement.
{"layers_of": "C2H5", "formula": "C2H5", "series": "Only the coverage changes.", "face": "Ni₂Al₃(10-11)", "about": "Part of a network of reactions for the thermal atomic layer deposition of Ni2Al3 on itself. The slab was cut from the crystal at rev-vdW-DF2's lattice (a = 4.023, c = 4.895 Å), and is 8.5 Å thick, with its lowest 56% of atoms held and Al outermost. In rev-vdW-DF2 it had the lowest surface energy of 27 endings of 9 low-index faces that aren't polar, each in its smallest cell, at chemical potentials midway between those of the film's equilibria with its two neighbouring solids. In rev-vdW-DF2's tests of this slab with Cl, CO and an adatom, a finer k-mesh than the energies' moved an energy of adsorption by up to 0.01 eV (0.9%), a wider cell (where the site was the same) by 0.01 eV (0.9%), and more held layers by 0.04 eV (2.9%), where the percentages are of those energies' mean size.", "method": "Plane-wave PAW DFT in our DFT code. rev-vdW-DF2 made the structures and vibrations, from starts that learned potentials proposed, and r²SCAN+rVV10, optB88-vdW and RPBE are single points on those structures. optB88-vdW is close kin to rev-vdW-DF2, so their agreement shows little. RPBE has no dispersion, so it binds large fragments too weakly, to the slab and to each other. A star marks what is adsorbed. Energies are electronic, with no zero-point energy unless they say so. PET-MAD ran with D3 dispersion. The slab is Al60Ni30, with its lowest 50 atoms held, in a cell of 1.21 nm² by 25 Å, with a dipole correction. Its k-mesh is 2×2 shifted for structures and 3×3 for energies, which are extrapolated from a Gaussian smearing of 0.2 eV. Each energy had a search for lower electronic states. rev-vdW-DF2's also tested for a magnet, and the other methods have spin only where it found one. Each layer is the lowest that was found with every copy whole and touching the slab, and with no atom of the slab over about 1.8 Å from its site. It has to repeat with the cell, so an order that doesn't fit is missed. Copies may not come within bonding distance, of about 1.25 single bonds, except by metal, Si or B atoms, or as bare P. Nothing here tests a layer against breaking up, or against a compound of the film.", "known_errors": ["Against 9 binding energies of H, O and small molecules on Ru, Rh and Ir, derived from measurements, the mean absolute error was 0.33 eV (29% of the mean size) in rev-vdW-DF2, 0.49 (43%) in r²SCAN+rVV10, 0.33 (29%) in optB88-vdW and 0.29 (25%) in RPBE. In rev-vdW-DF2, all of them were too strong. RPBE's error is mostly that of NH₃ and two alkanes, which it binds too weakly or not at all. In rev-vdW-DF2, 7 differences between them of over 0.2 eV (0.61 on average) were 25% off, and 100% had the right sign. So rev-vdW-DF2 missed our pass mark (0.2 eV and 25%, with differences under 50% off and 85% right in sign). Trends between faces are barely tested. No measured case had a halogen, a precursor or a large ligand, or was on Mo or a compound.", "Against the 7 densest layers seen in vacuum on Ru and Rh, the mean absolute error was 0.10 of a layer (17% of the mean size) in rev-vdW-DF2, 0.14 (23%) in r²SCAN+rVV10, 0.10 (17%) in optB88-vdW and 0.08 (14%) in RPBE. Ours end where one more molecule binds by under 30 kT, partly at assumed temperatures, and Cl's and Br's were 56% and 31% too dense in rev-vdW-DF2, though slow sticking may limit the measured ones. Against 2 measured falls of binding with coverage on Ru, the mean absolute error was 0.18 eV (41% of the mean size) in rev-vdW-DF2, 0.15 (34%) in r²SCAN+rVV10, 0.18 (40%) in optB88-vdW and 0.07 (16%) in RPBE. So rev-vdW-DF2 met our pass mark (20% in the layers, and 0.2 eV and 50% in the falls). No measured case was of a large ligand, or on Mo or a compound.", "For 42 random fragments and faces, a search twice as long from another seed differed by 0.010 eV a copy on average over 216 counts (4% of their mean change with coverage), and 0.24 at worst, where no atom of the slab had moved by over 0.8 Å. Where one had, it was 0.037 eV a copy on average over 69 counts (11% of their mean change with coverage), and 0.23 at worst.", "In 54 random cases with no spin in the narrower cells, VASP's r²SCAN+rVV10 gave the changes in a copy's mean energy with coverage within 0.011 eV of this program's on average (2.4% of their mean size), and 0.05 eV at worst."], "search": "At each count the learned potential PET-MAD began 80 to 96 relaxations, of ordered and random arrangements and of changes to the lowest. Another learned potential also ranked the lowest, with short anneals. DFT relaxed up to 5 of each count, and a lower one may exist.", "reaction": "2 CH4(g) → C2H5* + 1.5 H2(g)", "how_to_read": "A further copy's energy is the mean for those added since the row before. Structures have z from the clean slab's highest atom, and leave out H. Distances between copies leave out H.", "clean_face_in_rev-vdW-DF2": {"sides_Å": [[11.72, 0.0], [-5.55, 10.32]], "repeats_of_its_smallest_cell": 5, "work_function_eV": 3.87, "highest_atoms_Å": "Ni -1.27 9.65 -1.27; Ni 0.83 1.39 -1.27; Ni 2.19 7.58 -1.27; Ni 5.64 5.52 -1.28; Ni 9.09 3.45 -1.27; Ni 6.43 2.92 -1.21; Ni 2.98 4.98 -1.21; Ni 9.88 0.86 -1.21; Ni -3.93 9.11 -1.21; Ni -0.48 7.05 -1.21; Al 5.34 1.11 0.00; Al 1.90 3.17 0.00; Al 3.25 9.36 0.00; Al 6.70 7.30 0.00; Al -1.56 5.23 0.00; Al 7.98 1.59 -0.06; Al 4.53 3.67 -0.06; Al 5.88 9.85 -0.06; Al -2.38 7.78 -0.06; Al 1.07 5.72 -0.06; Al 0.63 8.89 -0.01; Al 2.72 0.63 0.00; Al 4.08 6.82 0.00; Al 7.53 4.76 -0.01; Al -0.73 2.70 -0.01"}, "layers": [{"copies": 1, "per_nm²": 0.8, "each_further_copy_eV": {"rev-vdW-DF2": 0.47, "r²SCAN+rVV10": 0.55, "optB88-vdW": 0.4, "RPBE": 1.04, "range": "0.64 eV, 104% of their mean size (0.15 eV without RPBE)", "signs": "agree"}, "in_rev-vdW-DF2": {"copies_by_their_bonds": {"C to 1 Al": 1}, "bonds_to_the_slab_Å": {"C–Al": "2.02"}, "mean_bader_charge_e": -0.75, "work_function_eV": 3.88, "largest_move_of_a_slab_atom_Å": 0.36, "structure_Å": "C -3.09 10.54 2.28; C -2.31 9.36 2.86"}}, {"copies": 3, "per_nm²": 2.5, "each_further_copy_eV": {"rev-vdW-DF2": 0.55, "r²SCAN+rVV10": 0.65, "optB88-vdW": 0.45, "RPBE": 1.16, "range": "0.71 eV, 101% of their mean size (0.20 eV without RPBE)", "signs": "agree"}, "mean_of_all_copies_eV": {"rev-vdW-DF2": 0.52, "r²SCAN+rVV10": 0.62, "optB88-vdW": 0.44, "RPBE": 1.12}, "in_rev-vdW-DF2": {"copies_by_their_bonds": {"C to 1 Al": 3}, "bonds_to_the_slab_Å": {"C–Al": "2.01 to 2.02"}, "to_the_nearest_other_copy_Å": "3.99 to 4.06", "mean_bader_charge_e": -0.74, "work_function_eV": 4.03, "largest_move_of_a_slab_atom_Å": 0.36, "structure_Å": "C -0.99 2.29 2.27; C -0.20 3.26 3.15; C 0.39 8.47 2.27; C 1.24 7.33 2.83; C 2.53 0.25 2.29; C 3.44 1.15 3.12"}}, {"copies": 4, "per_nm²": 3.3, "each_further_copy_eV": {"rev-vdW-DF2": 0.53, "r²SCAN+rVV10": 0.65, "optB88-vdW": 0.43, "RPBE": 1.18, "range": "0.75 eV, 108% of their mean size (0.22 eV without RPBE)", "signs": "agree"}, "mean_of_all_copies_eV": {"rev-vdW-DF2": 0.52, "r²SCAN+rVV10": 0.63, "optB88-vdW": 0.44, "RPBE": 1.13}, "in_rev-vdW-DF2": {"copies_by_their_bonds": {"C to 1 Al": 4}, "bonds_to_the_slab_Å": {"C–Al": "2.01 to 2.02"}, "to_the_nearest_other_copy_Å": "4.00", "mean_bader_charge_e": -0.74, "work_function_eV": 4.05, "largest_move_of_a_slab_atom_Å": 0.36, "structure_Å": "C -0.99 2.32 2.27; C -0.49 3.49 3.13; C 0.39 8.48 2.26; C 1.24 7.34 2.83; C 2.51 0.23 2.27; C 3.29 1.23 3.13; C 7.28 4.36 2.26; C 5.88 4.58 2.83"}}, {"copies": 5, "per_nm²": 4.1, "each_further_copy_eV": {"rev-vdW-DF2": 0.63, "r²SCAN+rVV10": 0.75, "optB88-vdW": 0.51, "RPBE": 1.37, "range": "0.86 eV, 106% of their mean size (0.24 eV without RPBE)", "signs": "agree"}, "mean_of_all_copies_eV": {"rev-vdW-DF2": 0.54, "r²SCAN+rVV10": 0.65, "optB88-vdW": 0.45, "RPBE": 1.18}, "in_rev-vdW-DF2": {"copies_by_their_bonds": {"C to 1 Al": 5}, "bonds_to_the_slab_Å": {"C–Al": "2.02"}, "to_the_nearest_other_copy_Å": "3.90", "mean_bader_charge_e": -0.73, "work_function_eV": 4.2, "largest_move_of_a_slab_atom_Å": 0.35, "structure_Å": "C 2.55 0.23 2.27; C 3.53 1.07 3.09; C 0.45 8.49 2.27; C 1.43 9.33 3.09; C 3.91 6.42 2.27; C 4.89 7.26 3.09; C 7.36 4.36 2.27; C 8.34 5.20 3.09; C -0.90 2.30 2.27; C 0.07 3.13 3.09"}}, {"copies": 6, "per_nm²": 5.0, "each_further_copy_eV": {"rev-vdW-DF2": 1.16, "r²SCAN+rVV10": 1.24, "optB88-vdW": 1.1, "RPBE": 2.37, "range": "1.27 eV, 87% of their mean size (0.14 eV without RPBE)", "signs": "agree"}, "mean_of_all_copies_eV": {"rev-vdW-DF2": 0.65, "r²SCAN+rVV10": 0.75, "optB88-vdW": 0.56, "RPBE": 1.38}, "in_rev-vdW-DF2": {"copies_by_their_bonds": {"C to 1 Al": 6}, "bonds_to_the_slab_Å": {"C–Al": "2.02 to 2.03"}, "to_the_nearest_other_copy_Å": "3.38 to 3.70", "mean_bader_charge_e": -0.72, "work_function_eV": 4.07, "largest_move_of_a_slab_atom_Å": 0.42, "structure_Å": "C -0.76 2.31 2.25; C -1.03 0.91 2.80; C 7.77 4.31 2.25; C 8.77 5.21 2.98; C 0.60 8.75 2.25; C 0.44 7.38 2.90; C 4.39 3.73 2.34; C 2.96 3.61 2.85; C 3.95 7.07 2.25; C 5.29 7.29 2.95; C -2.90 10.49 2.28; C -2.90 9.04 2.76"}}, {"copies": 7, "per_nm²": 5.8, "each_further_copy_eV": {"rev-vdW-DF2": 1.4, "r²SCAN+rVV10": 1.54, "optB88-vdW": 1.3, "RPBE": 2.44, "range": "1.14 eV, 68% of their mean size (0.24 eV without RPBE)", "signs": "agree"}, "mean_of_all_copies_eV": {"rev-vdW-DF2": 0.75, "r²SCAN+rVV10": 0.86, "optB88-vdW": 0.66, "RPBE": 1.53}, "in_rev-vdW-DF2": {"copies_by_their_bonds": {"C to 1 Al": 7}, "bonds_to_the_slab_Å": {"C–Al": "2.02 to 2.03"}, "to_the_nearest_other_copy_Å": "3.31 to 3.53", "mean_bader_charge_e": -0.71, "work_function_eV": 4.17, "largest_move_of_a_slab_atom_Å": 0.48, "structure_Å": "C -0.41 2.72 2.21; C -0.17 1.40 2.97; C 7.82 4.83 2.24; C 7.33 6.07 2.99; C 0.42 8.32 2.30; C 0.05 6.93 2.82; C 4.49 3.60 2.27; C 3.11 3.74 2.89; C 3.84 6.99 2.23; C 4.36 8.26 2.91; C -2.56 10.62 2.21; C -2.93 9.29 2.85; C 8.22 1.52 2.33; C 6.99 1.26 3.21"}}, {"copies": 8, "per_nm²": 6.6, "each_further_copy_eV": {"rev-vdW-DF2": 1.96, "r²SCAN+rVV10": 2.1, "optB88-vdW": 1.9, "RPBE": 3.02, "range": "1.12 eV, 50% of their mean size (0.20 eV without RPBE)", "signs": "agree"}, "mean_of_all_copies_eV": {"rev-vdW-DF2": 0.91, "r²SCAN+rVV10": 1.02, "optB88-vdW": 0.82, "RPBE": 1.72}, "in_rev-vdW-DF2": {"copies_by_their_bonds": {"C to 1 Al": 8}, "bonds_to_the_slab_Å": {"C–Al": "2.02 to 2.09"}, "to_the_nearest_other_copy_Å": "3.21 to 3.43", "mean_bader_charge_e": -0.71, "work_function_eV": 4.16, "largest_move_of_a_slab_atom_Å": 0.42, "structure_Å": "C -2.38 10.55 2.17; C -2.63 9.14 2.66; C 4.51 6.88 2.20; C 3.72 6.88 3.51; C 8.21 1.29 2.25; C 7.03 1.37 3.21; C -0.63 3.62 2.11; C -0.57 3.13 3.56; C 7.62 4.67 2.26; C 8.06 5.91 3.04; C 4.26 3.55 2.24; C 2.80 3.62 2.66; C 5.98 10.53 2.28; C 5.61 9.74 3.54; C 0.67 8.49 2.20; C 0.46 7.06 2.71"}}, {"copies": 10, "per_nm²": 8.3, "each_further_copy_eV": {"rev-vdW-DF2": 2.08, "r²SCAN+rVV10": 2.16, "optB88-vdW": 2.02, "RPBE": 3.3, "range": "1.28 eV, 54% of their mean size (0.14 eV without RPBE)", "signs": "agree"}, "mean_of_all_copies_eV": {"rev-vdW-DF2": 1.14, "r²SCAN+rVV10": 1.24, "optB88-vdW": 1.06, "RPBE": 2.03}, "in_rev-vdW-DF2": {"copies_by_their_bonds": {"C to 1 Al": 10}, "bonds_to_the_slab_Å": {"C–Al": "2.01 to 2.06"}, "to_the_nearest_other_copy_Å": "3.09 to 3.17", "mean_bader_charge_e": -0.69, "work_function_eV": 4.25, "largest_move_of_a_slab_atom_Å": 0.39, "structure_Å": "C 3.71 7.39 2.07; C 4.33 6.97 3.40; C -0.10 2.72 2.10; C -0.77 3.13 3.42; C -2.70 7.95 2.20; C -2.02 7.57 3.51; C 8.37 1.26 2.10; C 7.70 1.69 3.41; C 3.00 1.16 2.20; C 2.53 0.77 3.61; C 0.38 9.48 2.08; C 1.06 9.06 3.39; C 8.34 4.79 2.06; C 7.75 5.16 3.43; C 0.56 5.91 2.11; C 1.23 5.53 3.43; C 5.16 3.99 2.21; C 4.50 3.57 3.52; C 6.10 9.57 2.22; C 5.36 9.96 3.51"}}, {"copies": 11, "per_nm²": 9.1, "each_further_copy_eV": {"rev-vdW-DF2": 4.22, "r²SCAN+rVV10": 4.31, "optB88-vdW": 4.25, "RPBE": 5.96, "range": "1.74 eV, 37% of their mean size (0.09 eV without RPBE)", "signs": "agree"}, "mean_of_all_copies_eV": {"rev-vdW-DF2": 1.42, "r²SCAN+rVV10": 1.52, "optB88-vdW": 1.35, "RPBE": 2.39}, "in_rev-vdW-DF2": {"copies_by_their_bonds": {"C to 1 Al": 11}, "bonds_to_the_slab_Å": {"C–Al": "1.98 to 2.06"}, "to_the_nearest_other_copy_Å": "2.89 to 3.19", "mean_bader_charge_e": -0.69, "work_function_eV": 4.26, "largest_move_of_a_slab_atom_Å": 0.55, "structure_Å": "C 5.09 3.31 2.09; C 4.49 3.61 3.47; C 2.85 9.09 2.14; C 3.49 9.03 3.53; C 8.43 4.98 1.93; C 7.95 4.86 3.39; C 0.51 6.00 2.16; C 1.16 5.74 3.52; C 5.89 10.07 2.29; C 6.55 10.21 3.66; C -3.15 8.08 2.01; C -2.70 7.70 3.43; C 2.72 1.31 1.95; C 3.33 0.91 3.28; C 8.31 1.81 2.30; C 7.46 1.58 3.55; C -0.13 9.41 2.06; C 0.14 8.95 3.50; C -0.15 2.88 2.13; C -0.73 3.15 3.51; C 3.97 6.27 2.05; C 5.33 6.46 2.68"}}, {"copies": 12, "per_nm²": 9.9, "each_further_copy_eV": {"rev-vdW-DF2": 4.31, "r²SCAN+rVV10": 4.32, "optB88-vdW": 4.37, "RPBE": 5.95, "range": "1.64 eV, 35% of their mean size (0.06 eV without RPBE)", "signs": "agree"}, "mean_of_all_copies_eV": {"rev-vdW-DF2": 1.66, "r²SCAN+rVV10": 1.76, "optB88-vdW": 1.6, "RPBE": 2.69}, "in_rev-vdW-DF2": {"copies_by_their_bonds": {"C to 1 Al": 12}, "bonds_to_the_slab_Å": {"C–Al": "2.00 to 2.19"}, "to_the_nearest_other_copy_Å": "2.95 to 3.11", "mean_bader_charge_e": -0.69, "work_function_eV": 4.19, "largest_move_of_a_slab_atom_Å": 0.66, "structure_Å": "C 0.32 6.18 2.06; C 0.82 6.13 3.50; C 5.44 2.48 1.87; C 5.10 2.17 3.32; C 2.55 0.68 2.14; C 2.75 -0.08 3.45; C 4.95 6.12 2.11; C 4.42 5.70 3.48; C 2.98 8.33 2.04; C 3.43 8.58 3.48; C 5.98 9.70 2.32; C 5.92 10.40 3.69; C -0.13 9.45 1.96; C 0.41 9.26 3.37; C 8.07 4.61 1.91; C 7.44 4.94 3.26; C -3.00 7.59 1.92; C -2.37 7.19 3.26; C 8.16 1.08 2.06; C 8.10 1.65 3.48; C 2.36 3.71 2.17; C 2.03 3.26 3.59; C -0.75 2.61 2.15; C -1.13 3.45 3.36"}}], "denser_layers": "The search stopped once further copies bound over 3.5 eV more weakly than a lone one on PET-MAD. Beyond 10 in the cell further copies bind over 3.5 eV more weakly than a lone one in rev-vdW-DF2, so those rows are forced packings. A real layer may saturate well before that.", "whether_the_methods_agree_on_further_copies": {"margin_eV": 0.05, "on_each_member's_sign": {"agree": 10, "disagree": 0}, "on_each_pair's_order": {"agree": 42, "disagree": 0, "too_close_to_tell": 3}}, "run_times": ["a search for a fragment's layers with the learned potential PET-MAD (174 atoms): 6,383 s on 16 vCPUs (Intel Xeon).", "anneals by molecular dynamics, and relaxations with a learned potential, and not DFT, 10 runs (97 to 174 atoms): 115 to 156 s each on one shared H100.", "relaxations with a learned potential, and not DFT, 10 runs (97 to 174 atoms): 1 to 2 s each on one shared H100.", "rev-vdW-DF2 relaxation of a slab in our DFT code, 43 runs (90 to 174 atoms): 31 to 563 s each on 16 vCPUs (AMD EPYC, Intel Xeon).", "rev-vdW-DF2 single point on a slab in our DFT code, with a search for lower electronic states, 12 runs (90 to 174 atoms): 43 to 859 s each on 16 vCPUs (AMD EPYC, Intel Xeon).", "r²SCAN+rVV10 single point on a slab in our DFT code, with a search for lower electronic states, 11 runs (90 to 174 atoms): 109 to 635 s each on 16 vCPUs (AMD EPYC, Intel Xeon).", "optB88-vdW single point on a slab in our DFT code, with a search for lower electronic states, 11 runs (90 to 174 atoms): 32 to 159 s each on 16 vCPUs (AMD EPYC, Intel Xeon).", "RPBE single point on a slab in our DFT code, with a search for lower electronic states, 11 runs (90 to 174 atoms): 42 to 135 s each on 16 vCPUs (AMD EPYC, Intel Xeon)."]}